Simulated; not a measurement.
{"formula": "La2Ir3PdSb4", "space_group": "P-4m2", "property": "Bader charges", "method": {"name": "r²SCAN, with Bader's analysis of the density", "program": "our DFT code", "known_error": "In our tests on over 100 crystals, our DFT code's and VASP's mean charges of an element differed by 0.01 e in the median, and by about 0.3 e at most, in perchlorates, where our DFT code's match a calculation with all the electrons."}, "notes": ["Sites are numbered by element in the order of the structure's list, and are given only where an element's atoms differ by 0.05 e or more.", "A Bader charge is not an oxidation state: in a salt it's usually smaller, and in an alloy it also counts how the atoms share the space.", "Our own script averages the atoms' charges, and gives any maximum of the density on a bond between two like atoms of a non-metal or metalloid to those atoms.", "Electrons between the atoms, as in an electride, count as an atom's unless the density has a maximum there.", "The values leave out spin–orbit coupling."], "structure": {"cell": {"a": 4.63, "c": 10.339}, "sites": [["La", "2g", 0, 0.5, 0.247], ["Ir", "1a", 0, 0, 0], ["Ir", "2g", 0, 0.5, 0.6182], ["Pd", "1b", 0.5, 0.5, 0], ["Sb", "1c", 0.5, 0.5, 0.5], ["Sb", "1d", 0, 0, 0.5], ["Sb", "2g", 0, 0.5, 0.8696]], "relaxed_in": "r²SCAN", "starting_structure": "a calculated one from the Alexandria database"}, "values": {"mean_charges_e": {"La": 1.62, "Ir": -1.23, "Pd": -0.56, "Sb": 0.25}, "charges_of_unlike_sites_e": {"Ir1": -1.07, "Ir2": -1.31, "Sb1": 0.36, "Sb2": 0.36, "Sb3": 0.14}, "mean_basin_volumes_Å3": {"La": 22.3, "Ir": 24.2, "Pd": 20.1, "Sb": 21.1}}, "ground_state": {"method": "r²SCAN", "program": "our DFT code", "energy_above_hull_meV_per_atom": 8, "magnetic_order": "none"}, "run_times": {"this_property": ["Our DFT code, r²SCAN single point with Bader charges (10 atoms, 384 k-points): 41 s on 4 vCPUs (AMD EPYC)."]}}